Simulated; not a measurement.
{"formula": "V3Mo3Al2", "space_group": "R32", "property": "magnetic ground state among collinear orders", "method": {"name": "r²SCAN", "program": "dft", "known_error": "On metals of V to Ni other than oxides and halides in our tests, it told rightly whether a magnet has a net moment or is an antiferromagnet in 82 of 96, made strong magnets' net moments 14% too large on average, and gave moments to 13 of 22 that have no magnetic order. Its competing phases and elements may have used any of our builds. Put on one zero, their energies agreed within 0.13 meV per atom in nine of ten, but about one magnetic run in fifty ended in another state."}, "notes": ["The moments are spins alone, and a site's is that within a sphere whose radius is about 0.4 of its atom's shortest bond.", "Moments that are too large can reverse the polarisation's sign, as they do in iron.", "In our tests r²SCAN made most magnetic metals' net moments too large, a few by over half. A weak moment can be several times too large, and even a large one may not be real."], "caution": "Some of these results are doubtful; see the notes after them.", "values": {"magnetic_order": "ferromagnetic", "kind_of_order_is_decided_in_this_method": true, "net_moment_μB_per_formula_unit": 1.11, "magnetisation_T": 0.11, "site_moments_μB": {"V": 0.35, "Mo": -0.07}, "spin_polarisation_at_fermi_level_percent": -42, "list_of_orders": [{"order": "parallel spins", "energy_meV_per_magnetic_atom": 0}, {"order": "spins opposed in all of the V–V pairs at 2.95 Å (0.2 μB on only 2/3 of the V)", "energy_meV_per_magnetic_atom": 8.5}, {"order": "no moments", "energy_meV_per_magnetic_atom": 12.5}]}, "structure": {"cell": {"a": 6.888, "c": 8.394}, "sites": [["V", "9d", 0.2556, 0, 0], ["Mo", "9e", 0.7501, 0, 0.5], ["Al", "6c", 0, 0, 0.2452]], "relaxed_in": "r²SCAN", "starting_structure": "a calculated one from the Open Quantum Materials Database"}, "ground_state": {"method": "r²SCAN", "program": "dft", "energy_above_hull_meV_per_atom": 15}, "notes_on_the_results": {"notes": ["By their coarse meshes of k-points, the list's energies can be several meV off.", "The polarisation is averaged over about 0.1 eV, and is negative since it favours the minority spin.", "DFT often gives a metal weak moments that the real one lacks, so this one's may not be real.", "This is the lowest state found from seven collinear starts. The list's distances and energies, per V, are from rougher runs with fewer k-points, on the structure relaxed from parallel spins. With the two compared states relaxed and with the full k-points, the best other state lies 7.7 meV per V higher."]}}